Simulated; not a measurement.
{"formula": "SnTe", "space_group": "Pnma", "property": "phonon-limited carrier mobility", "of": {"carriers": "holes"}, "method": {"name": "An attempt at the Boltzmann equation with all phonons and electron–phonon matrix elements in PBEsol at the structure given", "program": "ABINIT 10.8.3"}, "caution": "Some of these results are doubtful; see the notes after them.", "values": {"drift_mobility_300K_cm2_per_V_s": null}, "structure": {"cell": {"a": 12.255, "b": 4.429, "c": 4.748}, "sites": [["Sn", "4c", 0.12, 0.25, 0.0922], ["Te", "4c", 0.358, 0.25, 0.0112]], "relaxed_in": "r²SCAN+rVV10", "starting_structure": "a calculated one from the Open Quantum Materials Database"}, "ground_state": {"method": "r²SCAN+rVV10", "program": "our DFT code", "energy_above_hull_meV_per_atom": 13, "magnetic_order": "none"}, "notes_on_the_results": {"notes": ["No value is given, since we calculate the scattering in PBEsol, in which this crystal's valence and conduction bands overlap or lie under 0.1 eV apart, or else meet once spin–orbit coupling is added.", "The remaining notes are on the crystal's structure and ground state.", "The crystal lies 13 meV per atom above another structure of this formula, a measured one (COD 4031692) in space group Fm-3m.", "In r²SCAN+rVV10, a gap as narrow as this crystal's is often half the real one, or less."], "on_the_method": {"known_error": "It leaves out defects, dopants, polarons and two-phonon scattering, and our tests, in which ten mobilities came out 0.7 to 3.2 times those measured, had no run that failed a check, as this one did."}}, "run_times": {"this_property": ["ABINIT, PBEsol search for band valleys with its ground state (8 atoms): 2.6 min on 32 vCPUs (Intel Xeon)."]}}